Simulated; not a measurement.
{"formula": "Ba2Pt2Zn", "space_group": "Fdd2", "property": "Bader charges", "method": {"name": "r²SCAN, with Bader's analysis of the density", "program": "our DFT code", "known_error": "In our tests on over 100 crystals, our DFT code's and VASP's mean charges of an element differed by 0.01 e in the median, and by about 0.3 e at most, in perchlorates, where our DFT code's match a calculation with all the electrons."}, "notes": ["A Bader charge is not an oxidation state: in a salt it's usually smaller, and in an alloy it also counts how the atoms share the space.", "Our own script averages the atoms' charges, and gives any maximum of the density on a bond between two like atoms of a non-metal or metalloid to those atoms.", "Electrons between the atoms, as in an electride, count as an atom's unless the density has a maximum there.", "The values leave out spin–orbit coupling."], "structure": {"cell": {"a": 10.298, "b": 16.367, "c": 6.171}, "sites": [["Ba", "16b", 0.0797, 0.2001, 0], ["Pt", "16b", 0.0893, 0.1276, 0.5034], ["Zn", "8a", 0, 0, 0.284]], "relaxed_in": "r²SCAN", "starting_structure": "a calculated one, made by putting other elements into a structure from the Materials Project or the Crystallography Open Database and relaxing it with the learned potential PET-OMat"}, "values": {"mean_charges_e": {"Ba": 1.19, "Pt": -1.2, "Zn": 0.03}, "mean_basin_volumes_Å3": {"Ba": 26.7, "Pt": 28.3, "Zn": 19.9}}, "ground_state": {"method": "r²SCAN", "program": "our DFT code", "energy_above_hull_meV_per_atom": 46, "magnetic_order": "none"}, "run_times": {"this_property": ["Our DFT code, r²SCAN single point with Bader charges (10 atoms, 375 k-points): 49 s on 4 vCPUs (AMD EPYC)."]}}